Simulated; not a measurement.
{"formula": "Cu2HgIn2S5", "space_group": "Cm", "property": "point defect", "of": {"defect": "In on Cu's site", "site": ["Cu", "2a", 0, 0, 0]}, "method": {"name": "HSE06 supercell at one k-point, with the atoms held where r²SCAN left them after a search in PBEsol, and corrected for its size", "program": "VASP 6.6.1, with our DFT code for the band gap and the permittivities, and pydefect 0.10.1 for the correction", "known_error": "This sort of defect wasn't checked systematically, but donors' levels deeper than 0.1 eV were 0.3 eV from measured ones on average, and anion vacancies' 0.5 eV; those tests had no host whose gap r²SCAN closes."}, "notes": ["A shallow level's depth isn't the hybrid's own, since the model takes its mass and permittivity from the study in r²SCAN.", "The remaining notes are on the crystal's structure and ground state.", "r²SCAN puts Cu's and Ag's filled d levels too high, so such a compound's gap is typically 0.6 to 1.1 eV too narrow, and can close."], "caution": "Some of these results are doubtful; see the notes after them.", "structure": {"cell": {"a": 20.693, "b": 3.966, "c": 5.594, "beta": 105.4}, "sites": [["Cu", "2a", 0, 0, 0], ["Cu", "2a", 0.1904, 0, 0.1943], ["Hg", "2a", 0.4031, 0, 0.4162], ["In", "2a", 0.5949, 0, 0.6054], ["In", "2a", 0.7924, 0, 0.8068], ["S", "2a", 0.0946, 0, 0.3321], ["S", "2a", 0.2857, 0, 0.526], ["S", "2a", 0.4997, 0, 0.7936], ["S", "2a", 0.6939, 0, 0.9818], ["S", "2a", 0.9012, 0, 0.1216]], "relaxed_in": "r²SCAN", "starting_structure": "a calculated one, made by putting other elements into a structure from the Materials Project or the Crystallography Open Database and relaxing it with the learned potential PET-OMat"}, "values": {"host_band_gap_eV": 0.74, "stable_charges": [2, 1, 0], "further_charges_may_be_stable": true, "transition_levels": [{"charges": "+2/+1", "above_valence_band_eV": 0.72, "below_conduction_band_eV": 0.02, "kind": "shallow donor"}, {"charges": "+1/0", "above_valence_band_eV": 0.74, "below_conduction_band_eV": 0.0, "kind": "shallow donor"}]}, "ground_state": {"method": "r²SCAN", "program": "our DFT code", "energy_above_hull_meV_per_atom": 13, "magnetic_order": "none"}, "notes_on_the_results": {"notes": ["Charges from +2 to 0 were calculated, in a supercell of 50 atoms whose images lie 9.7 Å apart. There, at one mean-value k-point, away from Γ, VASP relaxed twelve defect structures with PBEsol, and then, with r²SCAN, the best at each charge that the defect held. A relaxation stops, often at its first step in the second functional, once it is predicted to gain under 4 meV more in the first or 8 meV in the second, and that gain is counted. One that runs out of steps may have up to 50 meV left. The size correction (after Kumagai and Oba) uses a static permittivity of 13.9 to 15.8 by axis, from our DFT code's perturbation theory with r²SCAN. That functional gives this crystal next to no gap, so the permittivity is a rough one, from a coarse k-mesh that avoids the points of high symmetry. Of two sites it is on the one that is lowest at a charge of +2, by 0.46 eV in PBEsol. Its other charges were started only there, and on another site its levels may differ.", "VASP then ran HSE06 on two of the defect's structures and on the perfect cell, with the atoms held. Those are the states that were stable in r²SCAN or might become so, and the hybrid hasn't tested any other charge. The valence-band top is the perfect cell's highest level, moved by r²SCAN's step from its k-point to the true top, and the gap of 0.7 eV is HSE06's by our DFT code. Spin–orbit coupling is left out, and may narrow that gap by up to a few tenths of an eV.", "As the Fermi level rises through the gap, the defect's charge goes from +2 to +1, then 0. (+2/+1) is shallow: no deeper state of its electron was found, and a hydrogen-like model with a calculated band mass of 0.094 free-electron masses binds it by roughly 0.023 eV. (+1/0) is shallow: no deeper state of its electron was found, and a hydrogen-like model with a calculated band mass of 0.094 free-electron masses binds it by under 0.01 eV. No negative state was found to be stable in the gap.", "Counting from the valence-band top, the study from r²SCAN's energies, in the same gap, has (+2/+1) shallow, about 0.023 eV from the conduction-band bottom by a hydrogen-like model; (+1/0) shallow, under 0.01 eV from the conduction-band bottom by a hydrogen-like model.", "At a charge of +2, it has 4 S at 2.48 to 2.52 Å, where Cu had 4 S at 2.29 to 2.32 Å.", "No run was made at a negative charge, since the search stops where PBEsol shows no level of the defect's own for more electrons, so such a state isn't ruled out.", "With so narrow a gap in r²SCAN the bands are far from parabolic, so the band mass is rough, and so is a shallow level's depth. Only the nearest neighbours are listed, so longer bonds may be left out.", "In r²SCAN the crystal's bands meet or nearly do, so its step to the valence-band top is rough."]}, "run_times": {"this_property": ["Our DFT code, r²SCAN single point (10 atoms, 40 k-points): 10 s on 4 vCPUs (AMD EPYC).", "Our DFT code, HSE06 single point with band energies, 2 runs (10 atoms, 100 k-points): 4.4 min (bands at 1 k-point) and 7.2 min (bands at 5 k-points) on 16 vCPUs (AMD EPYC).", "Our DFT code, HSE06 single point (10 atoms, 100 k-points): 3.1 min on 16 vCPUs (AMD EPYC).", "Our DFT code, r²SCAN single point with band energies (10 atoms, 100 k-points, bands at 4 k-points): 22 s on 4 vCPUs (AMD EPYC).", "Our DFT code, r²SCAN DFPT permittivity and Born charges with their ground state (10 atoms, 48 k-points): 2.5 min on 16 vCPUs (AMD EPYC).", "Our DFT code, r²SCAN DFPT Γ-point phonons with their ground state (10 atoms, 48 k-points): 17 min on 16 vCPUs (AMD EPYC).", "pydefect, finite-size charge corrections, 11 runs: 2 to 3 s each on 4 vCPUs (AMD EPYC), summing to 26 s.", "Its runs, timed or not, include those on the perfect crystal, and the semilocal search for the defect's structures."]}}